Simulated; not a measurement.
{"formula": "La4Rh2I", "space_group": "R-3m", "property": "orbital make-up of the electronic states", "method": {"name": "r²SCAN+rVV10, with Löwdin's projections of the states", "program": "our DFT code", "known_error": "In our tests on 61 crystals, our DFT code and VASP agreed within 0.05 eV on a centre and 1 point on a share nine times in ten, but another choice of orbitals often changes a share by 10 to 60% of itself, and typically moves a centre by 0.1 eV, or by 0.3 for an early metal's d and 0.7 for a metal's p."}, "notes": ["Our DFT code projects the states on free atoms' orbitals, made orthogonal by Löwdin's method, and our own script averages over energy, so counts and shares are approximate.", "A shell's centre is the mean energy of the middle 80% of its filled states, over all its element's atoms, and its marks are the means around their 10% and 90% points. Its count includes its share of the bonds, so a formally empty shell has one too.", "Energies are from the Fermi level, and states are counted down to −12 eV, or −17 for La 5d and I 5p. A shell may have gaps between its marks, so its centre is a mean and needn't be a level. Weight in a distant band can pull a mark far out, and the centre too.", "Densities of states are of both spins, and are converged to about 5%, except beside narrow peaks and in dips. Those at the Fermi level are averaged over about 0.1 eV, so beside a steep edge they take in its tail.", "The rest of the states lies in shells that aren't named, such as most elements' outer s, or in no orbital, as between the atoms. Most metals' empty p shells aren't projected on, so their neighbours' counts and shares take in part of that weight.", "The d shell of La is wide enough to take in part of the neighbours' states, so its weight in the filled states and at the Fermi level can be too high.", "The f shell of La is empty in the free atom, so its count is mixed in from other states, and its weight in the filled states and at the Fermi level depends much on the projection.", "These states are calculated without spin–orbit coupling, which would split I 5p."], "structure": {"cell": {"a": 4.198, "c": 44.302}, "sites": [["La", "6c", 0, 0, 0.1264], ["La", "6c", 0, 0, 0.2754], ["Rh", "6c", 0, 0, 0.4257], ["I", "3a", 0, 0, 0]], "relaxed_in": "r²SCAN+rVV10", "starting_structure": "a calculated one from the Open Quantum Materials Database"}, "values": {"filled_shells": {"La 5d": {"electrons_per_atom": 2.0, "centre_eV": -2.12, "lower_mark_eV": -4.3, "upper_mark_eV": -0.4}, "La 4f": {"electrons_per_atom": 0.2, "centre_eV": -2.44, "lower_mark_eV": -3.5, "upper_mark_eV": -0.3}, "Rh 4d": {"electrons_per_atom": 8.3, "centre_eV": -2.94, "lower_mark_eV": -3.6, "upper_mark_eV": -2.6}, "I 5p": {"electrons_per_atom": 5.2, "centre_eV": -5.13, "lower_mark_eV": -5.9, "upper_mark_eV": -3.9}}, "states_at_the_fermi_level_per_eV_per_atom": 0.84, "mean_states_per_eV_per_atom_in_ranges_from_the_fermi_level": {"−1.5 to 0 eV": 0.46, "−0.3 to 0 eV": 0.48, "0 to 0.3 eV": 1.01, "0 to 1.5 eV": 1.36}, "shares_at_the_fermi_level_percent": {"La 5d": 69, "La 4f": 7, "Rh 4d": 3, "I 5p": 1, "the rest": 19}, "states_at_the_fermi_level_per_eV_per_atom_of_its_element": {"La 5d": 1.02, "La 4f": 0.1, "Rh 4d": 0.094, "I 5p": 0.05}}, "ground_state": {"method": "r²SCAN+rVV10", "program": "our DFT code", "energy_above_hull_meV_per_atom": 39, "magnetic_order": "none"}, "notes_on_the_results": {"notes": ["Within 1.5 eV of the Fermi level the density of states, per eV and atom and averaged over about 0.1 eV, is highest (1.84) at +0.90 eV. Within 1.5 eV of the Fermi level it is lowest (0.26) at the lower end of that range."]}, "run_times": {"this_property": ["Our DFT code, r²SCAN+rVV10 single point with density of states (7 atoms, 10×10×10 k-mesh, 18×18×18 k-mesh for the density of states): 63 s on 16 vCPUs (Intel Xeon)."]}}